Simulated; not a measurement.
{"formula": "LaCuO2", "space_group": "R-3m", "property": "relaxed structure and ground state", "method": {"name": "r²SCAN+D3", "program": "dft", "in_general": "The crystal is relaxed with density functional theory in a plane-wave PAW code, using r²SCAN+D3, with spin. That is r²SCAN, a meta-GGA functional, with the D3(BJ) correction for dispersion forces. DFT starts from a learned potential's guess (PET-MAD or PET-OMat) where that lies near the starting structure, and from the starting structure too where the guess goes far. A few collinear magnetic orders are tried wherever a moment survives, and the relaxation keeps the starting symmetry unless such an order lowers it. All this is at 0 K, for perfectly ordered crystals, without zero-point energy, spin–orbit coupling or a Hubbard U. D3 adds an attraction between pairs of atoms, whose strength goes by their elements and their numbers of neighbours. It is used with Becke–Johnson damping and without its three-body term. D4 has one, but its pair terms differ too, since they depend on charges and have other fitted numbers. In the binding between layers, chains or molecules, that difference outweighed the triples in about half of 38 crystals that we compared. For some elements the pairs' strength can change abruptly with the number of neighbours, which put steps of up to 75 meV per atom in the energies of their measured crystals as we scaled the cells. Such steps turned up with Cr, Mn, Fe, Co, Ni, Ge, Mo, Tc, Ru, Pd, In, Sn, W, Re, Tl and Pb, though seldom with some of them.", "caveats": ["r²SCAN binds monovalent Cu in oxides too weakly against divalent Cu and the metal, by about 0.1 eV for each Cu atom in our test against measurement. So it makes Cu₂O unstable against CuO and Cu, though the real one is stable."]}, "notes": ["r²SCAN binds monovalent Cu in oxides too weakly against divalent Cu and the metal, by about 0.1 eV for each Cu atom in our test against measurement. So it makes Cu₂O unstable against CuO and Cu, though the real one is stable."], "structure": {"cell": {"a": 3.839, "c": 16.853}, "sites": [["La", "3a", 0, 0, 0], ["Cu", "3b", 0, 0, 0.5], ["O", "6c", 0, 0, 0.3937]], "relaxed_in": "r²SCAN+D3", "starting_structure": "a measured one from the Crystallography Open Database", "before_relaxation": {"space_group": "R-3m", "cell": {"a": 3.83, "c": 17.1}, "sites": [["La", "3a", 0, 0, 0], ["Cu", "3b", 0, 0, 0.5], ["O", "6c", 0, 0, 0.392]]}}, "values": {"volume_Å3_per_atom": 17.92, "density_g_per_cm3": 5.43, "formation_energy_eV_per_atom": -2.484, "band_gap_eV": 2.74, "least_direct_gap_eV": 2.74, "magnetic_order": "none"}, "measured": ["Measured at an unlisted temperature: a = 3.830 Å and c = 17.100 Å (Haas and Kordes, Zeitschrift für Kristallographie 129, 259, 1969; COD 9008169). The relaxed volume is 1.0% smaller. In the measured cell, the relaxed fractional coordinates put every atom within 0.03 Å of its measured place."], "notes_on_the_results": {"notes": ["Relaxed LaCuO₂: space group R-3m, 4 atoms in the primitive cell, 17.92 Å³ per atom, 5.43 g/cm³", "Neighbours: La has 6 O at 2.44 Å. Cu has 2 O at 1.79 Å (180° apart). O has 1 Cu at 1.79 Å and 3 La at 2.44 Å. The shortest La–Cu distance is 3.58 Å, La–La 3.84 Å and Cu–Cu 3.84 Å.", "Formation energy: −2.484 eV per atom, from double hcp La (space group P6_3/mmc), fcc Cu (space group Fm-3m) and O₂ molecules.", "Magnetism: no moments survive from a start with parallel spins.", "Band gap (r²SCAN+D3): 2.74 eV, direct, at the zone-boundary point k = (0.5, 0, 0.5). The valence bands are as high at the zone-boundary point k = (0, 0, 1.5), to within 0.01 eV. Here k is in the reciprocal axes of the conventional cell."]}, "run_times": {"this_calculation": ["r²SCAN+D3 single point, 2 runs (4 atoms): 4 s (675 k-points) and 5 s (196 k-points, spin-polarised) on 4 vCPUs (AMD EPYC).", "r²SCAN+D3 relaxation (4 atoms, 196 k-points, 4 steps): 4 s on 4 vCPUs (AMD EPYC).", "r²SCAN+D3 single point with band energies, 2 runs (4 atoms, 196 k-points): 3 s (bands at 8 k-points) and 4 s (bands at 99 k-points) on 4 vCPUs (AMD EPYC).", "s-dftd3, D3 dispersion energies at several volumes (4 atoms): 1 s on 4 vCPUs (AMD EPYC).", "Together these used 84 vCPU-seconds."]}}